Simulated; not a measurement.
{"material": "amorphous Si₅₄Al₃₁P₁₅ oxide", "family": "silicate glasses and oxynitrides", "design": {"base": "Si", "second": "P", "second_percent": 15, "third": "Al", "third_percent": 31, "fourth": null, "fourth_percent": 0, "nitrogen": 0}, "nominal_atomic_percent": {"Al": 10.62, "O": 65.75, "P": 5.14, "Si": 18.49}, "method": "One cell of this glass, which learned potentials quenched from the melt and DFT then relaxed. One cell's values scatter about the glass's. Springs kept the hot anions from pairing. So fast a quench leaves more disorder than a real glass has, and the composition may really crystallise or unmix. VASP then calculated the cells in r²SCAN+rVV10 at one k-point, without spin. A learned potential proposes how the ions follow a strain or a field, and directions in which it slides are pinned. That can leave one cell's modulus a fifth too high. The moduli are Voigt's averages, an upper bound. Neighbours are counted within 1.32 times the cation's usual distance to its three nearest anions, and their means are over the cations. The mean bond length averages each kind of bond's median. The formation energy is from the elements' crystals and molecules, with no correction. The electrons' responses are plain r²SCAN's. The spectrum is of independent electrons on a finer mesh, with the empty bands raised by HSE06's shift. Tauc's line is fitted where α is 30,000 to 200,000 per cm, and no gap is given where it ends well below the cells' lowest transitions. The index is at 633 nm, from ε∞ in a finite field, with that spectrum's dispersion.", "check_against_measurements": {"summary": "Against measurements on dense films and bulk glasses of oxides and oxynitrides, this method's mean error, and its root-mean-square error in a change, were: density 1% low and 5% (45 cases); Young's modulus 18% low and 21% (29 cases); index 1% high and 3% (34 cases); dielectric constant κ 3% low and 37% (76 cases); Tauc gap 13% low and 23% (31 cases, and 1 with no value). Over amorphous materials of all sorts, they were 1% high and 2% for 50 bond lengths, and 1% high and 13% for 53 coordination numbers. No formation energy or thermal conductivity was compared.", "properties": {"density": {"bar": "met", "least_change_taken_as_resolved": "12%"}, "Young's modulus": {"bar": "missed, with an error in a change of 21% (23% among films), against a bar of 11% and 64% for predicting no change", "least_change_taken_as_resolved": "26%"}, "refractive index": {"bar": "missed, with an error in a change of 4.1% among films, against a bar of 3.5% and 19% for predicting no change", "least_change_taken_as_resolved": "7%"}, "dielectric constant κ": {"bar": "missed, with an error in a change of 37% (45% among films), against a bar of 15% and 90% for predicting no change", "least_change_taken_as_resolved": "57%"}, "Tauc gap": {"bar": "missed, with an error in a change of 23%, against a bar of 9% and 39% for predicting no change", "least_change_taken_as_resolved": "26%"}, "mean bond length": {"bar": "missed, with an error in a change of 2.7% among films, against a bar of 2% and 22% for predicting no change", "least_change_taken_as_resolved": "4%"}, "mean coordination number": {"bar": "missed, with an error in a change of 13% (15% among films), against a bar of 10% and 69% for predicting no change", "least_change_taken_as_resolved": "17%"}}}, "atoms_in_the_cell": {"Al": 11, "O": 67, "P": 5, "Si": 19}, "density_g_per_cm3": 2.436, "youngs_modulus_gpa": 82.133, "mean_coordination": 4.029, "mean_bond_length_angstrom": 1.649, "formation_energy_ev_per_atom": -2.946, "static_dielectric_constant": 4.558, "refractive_index": 1.51, "tauc_gap_ev": 7.084, "bulk_modulus_gpa": 53.163, "shear_modulus_gpa": 33.051, "electronic_dielectric_constant": 2.254, "hse06_gap_between_levels_at_gamma_ev": 6.17, "failures": [], "structure_from_the_learned_potential": {"cubic_cell_side_angstrom": 11.184, "positions_angstrom": {"Al": [[8.202, 2.091, 1.382], [0.941, 7.833, 4.66], [7.418, 8.846, 10.122], [5.912, 3.6, 10.644], [0.212, 7.353, 9.066], [1.452, 1.031, 2.573], [9.931, 10.141, 5.235], [9.646, 7.282, 3.86], [0.99, 5.407, 3.124], [0.102, 3.091, 6.29], [3.074, 9.998, 1.053]], "O": [[2.458, 5.455, 4.034], [3.232, 5.866, 6.605], [6.309, 7.788, 6.498], [0.285, 10.908, 5.11], [8.184, 5.91, 7.01], [8.817, 0.897, 0.301], [6.275, 7.283, 1.939], [4.089, 3.882, 5.233], [6.822, 0.228, 4.765], [7.796, 1.347, 9.136], [6.821, 9.711, 2.958], [10.257, 2.905, 4.826], [5.011, 5.04, 10.779], [8.932, 10.663, 3.86], [2.811, 3.952, 0.461], [3.183, 1.861, 10.048], [2.129, 8.718, 0.429], [2.49, 10.88, 6.195], [2.316, 10.788, 2.321], [6.524, 9.453, 0.339], [9.425, 5.531, 0.648], [7.979, 5.442, 9.615], [8.461, 7.987, 8.45], [1.586, 1.797, 1.015], [9.188, 10.067, 6.808], [1.429, 4.124, 6.02], [2.533, 6.341, 10.714], [4.212, 9.772, 4.541], [6.593, 1.645, 6.929], [6.218, 5.343, 5.592], [1.9, 7.93, 6.14], [3.906, 6.125, 1.637], [8.602, 7.875, 10.965], [7.512, 3.588, 0.357], [9.69, 3.442, 10.278], [9.721, 7.63, 2.16], [0.28, 3.841, 2.838], [10.92, 1.405, 2.888], [4.98, 10.072, 6.98], [3.902, 7.909, 7.731], [1.135, 6.391, 1.739], [1.001, 3.064, 9.854], [4.41, 9.117, 2.04], [5.226, 0.779, 9.134], [7.338, 0.944, 2.453], [10.296, 6.117, 8.634], [10.397, 1.126, 9.36], [11.155, 6.358, 4.203], [6.057, 3.267, 8.96], [6.325, 2.831, 4.583], [9.11, 3.033, 2.556], [10.457, 3.291, 7.776], [2.154, 8.351, 3.529], [5.619, 4.898, 3.149], [10.928, 8.922, 8.506], [1.965, 1.372, 4.308], [0.946, 1.566, 6.614], [6.073, 8.748, 8.997], [8.729, 10.189, 9.499], [10.502, 8.581, 4.749], [1.745, 6.914, 8.377], [4.53, 1.031, 5.496], [8.11, 7.0, 4.62], [4.593, 7.297, 3.864], [4.054, 10.972, 11.122], [5.316, 2.016, 0.133], [0.02, 7.36, 10.913]], "P": [[2.664, 7.159, 7.21], [1.422, 0.635, 5.529], [7.519, 11.005, 3.447], [4.45, 1.079, 10.451], [10.44, 2.795, 3.298]], "Si": [[8.737, 6.323, 8.444], [6.083, 8.883, 1.729], [2.067, 2.68, 10.998], [9.425, 9.322, 8.195], [6.414, 1.799, 8.502], [7.218, 6.57, 5.886], [6.057, 1.505, 5.442], [5.547, 4.257, 4.645], [1.556, 7.242, 0.485], [5.122, 6.349, 2.65], [9.694, 7.143, 0.651], [4.066, 10.708, 5.822], [3.707, 8.627, 3.556], [2.742, 4.768, 5.442], [8.973, 0.623, 9.933], [5.405, 8.608, 7.571], [8.686, 4.558, 10.794], [3.591, 5.349, 0.247], [10.724, 2.743, 9.24]]}}, "structure_relaxed_by_dft": {"cubic_cell_side_angstrom": 11.194, "positions_angstrom": {"Al": [[8.202, 2.092, 1.388], [0.937, 7.835, 4.65], [7.43, 8.849, 10.122], [5.933, 3.612, 10.667], [0.21, 7.367, 9.078], [1.469, 1.026, 2.592], [9.934, 10.141, 5.238], [9.652, 7.288, 3.863], [0.992, 5.405, 3.121], [0.098, 3.075, 6.29], [3.097, 10.013, 1.054]], "O": [[2.459, 5.464, 4.034], [3.209, 5.853, 6.623], [6.307, 7.798, 6.496], [0.278, 10.911, 5.138], [8.18, 5.924, 7.024], [8.796, 0.906, 0.289], [6.289, 7.296, 1.945], [4.095, 3.89, 5.23], [6.808, 0.23, 4.762], [7.81, 1.329, 9.106], [6.828, 9.729, 2.959], [10.269, 2.885, 4.826], [5.021, 5.045, 10.789], [8.927, 10.677, 3.879], [2.814, 3.97, 0.453], [3.191, 1.866, 10.073], [2.145, 8.727, 0.444], [2.487, 10.883, 6.214], [2.35, 10.804, 2.331], [6.541, 9.463, 0.333], [9.449, 5.539, 0.645], [7.98, 5.451, 9.634], [8.46, 7.998, 8.469], [1.61, 1.813, 1.045], [9.182, 10.073, 6.809], [1.429, 4.098, 5.998], [2.545, 6.361, 10.713], [4.205, 9.775, 4.552], [6.57, 1.66, 6.927], [6.225, 5.35, 5.584], [1.893, 7.912, 6.129], [3.915, 6.145, 1.63], [8.615, 7.883, 10.973], [7.528, 3.591, 0.371], [9.691, 3.447, 10.276], [9.737, 7.641, 2.165], [0.28, 3.838, 2.852], [10.944, 1.399, 2.892], [4.983, 10.082, 6.99], [3.898, 7.911, 7.701], [1.146, 6.371, 1.725], [0.994, 3.054, 9.879], [4.424, 9.13, 2.044], [5.231, 0.793, 9.152], [7.353, 0.943, 2.462], [10.299, 6.132, 8.652], [10.402, 1.125, 9.366], [11.162, 6.361, 4.191], [6.08, 3.273, 8.986], [6.325, 2.833, 4.571], [9.131, 3.018, 2.556], [10.471, 3.293, 7.779], [2.15, 8.359, 3.524], [5.622, 4.905, 3.139], [10.931, 8.929, 8.506], [1.961, 1.354, 4.33], [0.943, 1.555, 6.632], [6.07, 8.736, 9.008], [8.733, 10.193, 9.506], [10.511, 8.585, 4.75], [1.744, 6.939, 8.379], [4.518, 1.03, 5.492], [8.12, 7.015, 4.629], [4.594, 7.303, 3.87], [4.077, 10.994, 11.144], [5.328, 2.027, 0.14], [0.025, 7.379, 10.925]], "P": [[2.658, 7.159, 7.206], [1.416, 0.622, 5.55], [7.519, 11.018, 3.458], [4.461, 1.091, 10.47], [10.457, 2.785, 3.3]], "Si": [[8.736, 6.331, 8.459], [6.095, 8.898, 1.726], [2.069, 2.688, 11.019], [9.425, 9.332, 8.2], [6.421, 1.805, 8.505], [7.219, 6.58, 5.889], [6.045, 1.512, 5.436], [5.553, 4.264, 4.636], [1.562, 7.25, 0.486], [5.129, 6.363, 2.649], [9.71, 7.156, 0.652], [4.065, 10.715, 5.832], [3.708, 8.636, 3.556], [2.74, 4.764, 5.44], [8.974, 0.618, 9.933], [5.405, 8.613, 7.575], [8.698, 4.565, 10.808], [3.599, 5.365, 0.242], [10.732, 2.743, 9.245]]}}, "run_times": ["melt and quench on the learned potential PET-MAD-S 1.6, 6 runs (100 to 102 atoms): 3,288 to 3,976 s each on 4 vCPUs (Intel Xeon).", "r²SCAN+rVV10 relaxation in VASP, 6 runs (100 to 102 atoms): 207 to 932 s each on 16 vCPUs (AMD EPYC, Intel Xeon).", "r²SCAN response to a field in VASP, 3 runs (100 to 102 atoms): 709 to 1,600 s each on 16 vCPUs (AMD EPYC, Intel Xeon).", "r²SCAN+rVV10 force constants in VASP, 3 runs (100 to 102 atoms): 444 to 884 s each on 16 vCPUs (AMD EPYC, Intel Xeon).", "r²SCAN+rVV10 elastic constants in VASP, 5 runs (100 to 102 atoms): 574 to 1,058 s each on 16 vCPUs (AMD EPYC, Intel Xeon).", "HSE06 levels in VASP, 3 runs (100 to 102 atoms): 116 to 138 s each on 16 vCPUs (AMD EPYC, Intel Xeon).", "r²SCAN optical spectrum in VASP, 3 runs (100 to 102 atoms): 362 to 630 s each on 16 vCPUs (AMD EPYC, Intel Xeon).", "r²SCAN response to a field in VASP (again, by damped steps, as the Born charges had missed their sum rule) (100 atoms): 1,537 s on 16 vCPUs (AMD EPYC)."]}